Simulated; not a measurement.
{"formula": "HfFeAl", "space_group": "Amm2", "property": "altermagnetism and spin splitting", "method": {"name": "r²SCAN", "program": "dft", "known_error": "Its classing of a given order agreed with a second analysis for all 137 antiferromagnets in our tests, so it is as sure as the calculated order and structure."}, "notes": ["The values leave out spin–orbit coupling.", "The remaining notes are on the crystal's structure and ground state.", "r²SCAN puts the magnetic metals Cr, Fe and Co too low in energy beside many of their compounds, so one that has been made can seem unstable, most of all where that element is among its competing phases.", "r²SCAN can give a metal moments that are too large, or that the real one lacks, and can choose the wrong order."], "caution": "The crystal's structure or ground state is in some doubt; see the notes after the results.", "values": {"is_altermagnet": false, "largest_spin_moment_within_a_sphere_μB": 2.42}, "structure": {"cell": {"a": 8.354, "b": 5.115, "c": 8.792}, "sites": [["Hf", "4c", 0.1792, 0, 0], ["Hf", "4c", 0.3051, 0, 0.3346], ["Fe", "2a", 0, 0, 0.4987], ["Fe", "2b", 0.5, 0, 0.8356], ["Fe", "4d", 0, 0.2392, 0.2571], ["Al", "4c", 0.2406, 0, 0.6745], ["Al", "4e", 0.5, 0.2447, 0.08]], "relaxed_in": "r²SCAN", "starting_structure": "a calculated one from the Materials Project"}, "ground_state": {"method": "r²SCAN", "program": "dft", "energy_above_hull_meV_per_atom": 9, "magnetic_order": "antiferromagnetic", "kind_of_order_is_decided_in_this_method": false}, "notes_on_the_results": {"notes": ["In the calculated order, spins are parallel out to 4.41 Å, and opposed in half of the Fe2–Fe3 pairs at 4.44 Å and in none of the Fe1–Fe1 pairs at 5.09 Å. An element's sites are numbered as they come in the structure. The real crystal's pattern can be another.", "It isn't an altermagnet, since a translation takes one spin's atoms to the other's, which makes the two spins' bands the same at every k-point. None of the orders that were searched is one.", "The remaining notes are on the crystal's structure and ground state.", "Learned potentials relaxed some other structures of this formula and put them higher, and DFT didn't calculate them, so one may still be lower.", "The magnetic order is undecided, since the lowest states are too close to rank with confidence.", "In its magnetic order, a distortion shifts atoms by up to 0.01 Å, which is averaged out in the structure that is given."]}}